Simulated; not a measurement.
{"formula": "BaBiO3", "space_group": "R3", "property": "orbital make-up of the electronic states", "method": {"name": "r²SCAN, with Löwdin's projections of the states", "program": "our DFT code", "known_error": "In our tests on 61 crystals, our DFT code and VASP agreed within 0.05 eV on a centre and 1 point on a share nine times in ten, but another choice of orbitals often changes a share by 10 to 60% of itself, and typically moves a centre by 0.1 eV, or by 0.3 for an early metal's d and 0.7 for a metal's p."}, "notes": ["Our DFT code projects the states on free atoms' orbitals, made orthogonal by Löwdin's method, and our own script averages over energy, so counts and shares are approximate.", "A shell's centre is the mean energy of the middle 80% of its filled states, over all its element's atoms, and its marks are the means around their 10% and 90% points. Its count includes its share of the bonds, so a formally empty shell has one too.", "What a shell has below the lowest energy that is counted, as in the 2s bands of N, O and F, is left out, so its count can be short.", "Energies are from the valence-band top, and states are counted down to −12 eV, or −17 for Ba 5p and Bi 6s. A shell may have gaps between its marks, so its centre is a mean and needn't be a level. Weight in a distant band can pull a mark far out, and the centre too.", "The shares of the highest filled and the lowest empty state are means over any states that are degenerate with them. Those within 0.3 eV can differ, since a flatter band nearby can outweigh that state.", "The rest of the states lies in shells that aren't named, such as most elements' outer s, or in no orbital, as between the atoms. Most metals' empty p shells aren't projected on, so their neighbours' counts and shares take in part of that weight.", "The empty d shell of Ba is projected on for the shares, and not for the counts.", "The d shell of Ba is wide enough to take in part of the neighbours' states, so its weight in the filled states can be too high.", "These states are calculated without spin–orbit coupling, which would split Ba 5p and Bi 6p.", "The remaining notes are on the crystal's structure and ground state.", "The gap in r²SCAN is typically 20 to 30% too narrow, by our tests."], "caution": "The crystal's structure or ground state is in some doubt; see the notes after the results.", "values": {"filled_shells": {"Ba 5p": {"electrons_per_atom": 5.9, "centre_eV": -11.31, "lower_mark_eV": -11.7, "upper_mark_eV": -10.1}, "Bi 6s": {"electrons_per_atom": 1.4, "centre_eV": -8.76, "lower_mark_eV": -10.2, "upper_mark_eV": -2.8}, "Bi 6p": {"electrons_per_atom": 1.2, "centre_eV": -3.82, "lower_mark_eV": -4.6, "upper_mark_eV": -2.6}, "O 2p": {"electrons_per_atom": 5.1, "centre_eV": -2.22, "lower_mark_eV": -5.0, "upper_mark_eV": -1.0}}, "shares_within_0.3_eV_of_the_valence_band_top_percent": {"O 2p": 76, "Bi 6s": 16, "Ba 5d": 3, "the rest": 4}, "shares_within_0.3_eV_of_the_conduction_band_bottom_percent": {"O 2p": 56, "Bi 6s": 29, "Ba 5d": 6, "Bi 6p": 2, "the rest": 7}, "shares_of_the_highest_filled_state_percent": {"O 2p": 75, "Bi 6s": 18, "Ba 5d": 3, "Bi 6p": 1, "the rest": 3}, "shares_of_the_lowest_empty_state_percent": {"O 2p": 54, "Bi 6s": 29, "Ba 5d": 10, "Bi 6p": 1, "the rest": 6}}, "structure": {"cell": {"a": 6.119, "c": 16.812}, "sites": [["Ba", "3a", 0, 0, 0], ["Ba", "3a", 0, 0, 0.2595], ["Bi", "3a", 0, 0, 0.4737], ["Bi", "3a", 0, 0, 0.7827], ["O", "9b", 0.0659, 0.3884, 0.5281], ["O", "9b", 0.0804, 0.7446, 0.3841]], "relaxed_in": "r²SCAN", "starting_structure": "a calculated one from the Alexandria database"}, "ground_state": {"method": "r²SCAN", "program": "our DFT code", "energy_above_hull_meV_per_atom": 91, "magnetic_order": "none"}, "notes_on_the_results": {"notes": ["The highest energy at which Ba 5p holds most of the states is −10.87 eV, and the next band begins 0.75 eV above that.", "The remaining notes are on the crystal's structure and ground state.", "The crystal lies 91 meV per atom above another structure of this formula, a measured one (COD 2100570) in space group C2/m."]}, "run_times": {"this_property": ["Our DFT code, r²SCAN single point with density of states, 2 runs (10 atoms, 5×5×5 k-mesh, 11×11×11 k-mesh for the density of states): 17 to 27 s each on 16 vCPUs.", "Of these, the runs added for the analysis of the shells (methods run: r²SCAN) used 4.5 vCPU-minutes.", "Of these, the runs added for the analysis of the band edges (methods run: r²SCAN) used 7.2 vCPU-minutes.", "A calculation may also rest on runs that weren't added for it."]}}